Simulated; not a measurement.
{"formula": "CuCr4S8", "space_group": "F-43m", "property": "magnetic moments under pressure", "method": {"name": "r²SCAN, from cells of slightly less and more volume with the shape and atoms relaxed, at 0 K", "program": "dft", "known_error": "In our tests of r²SCAN on three strongly magnetic metals, the net moment's fall with pressure was within 12% of the measured one in two of them, but three times too small in YFe₂, and in 29 crystals whose d ln m/d ln V was 1 or more, another meta-GGA found no magnetic order in half, and typically differed by a factor of two in the rest."}, "notes": ["The remaining notes are on the crystal's structure and ground state.", "Without a U, r²SCAN can turn an insulating sulfide or selenide with moments into a metal, as r²SCAN did GaV₄S₈ in our tests, though most such metals had no gap in HSE06 either.", "r²SCAN can give a metal moments that are too large, or that the real one lacks, and can choose the wrong order."], "structure": {"cell": {"a": 9.702}, "sites": [["Cu", "4a", 0, 0, 0], ["Cr", "16e", 0.3816, 0.3816, 0.3816], ["S", "16e", 0.133, 0.133, 0.133], ["S", "16e", 0.6222, 0.6222, 0.6222]], "relaxed_in": "r²SCAN", "starting_structure": "a calculated one from the Alexandria database"}, "values": {"log_moment_slope_with_log_volume": 0.72, "hydrostatic_bulk_modulus_GPa": 69.7}, "ground_state": {"method": "r²SCAN", "program": "dft", "energy_above_hull_meV_per_atom": 55, "magnetic_order": "ferromagnetic"}, "notes_on_the_results": {"notes": ["With 2% less and more volume (steps of 0.02 in ln V), and the shape and atoms relaxed, in the same magnetic order, the pressure changes by +1.47 and −1.32 GPa, which is a bulk modulus of 69.7 GPa.", "The integral of the spin density's size, which is 1.04 μB per atom, changes by −1.39% when squeezed and by +1.47% when stretched, so d ln m/d ln V is 0.72. The net moment changes by −0.018 and +0.009 μB per formula unit."]}, "run_times": {"this_property": ["r²SCAN relaxation in a fixed cell, 3 runs (13 atoms, 7×7×7 k-mesh, spin-polarised): from 12 s (2 steps) to 22 s (4 steps) on 16 vCPUs, summing to 48 s."]}}